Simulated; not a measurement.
{"formula": "C22H22N2O6", "space_group": "P-1", "property": "refractive index and optical absorption", "method": {"name": "r²SCAN+rVV10 by independent particles, moved to HSE06's gap, without excitons, local fields, phonons or spin–orbit coupling", "program": "dft", "known_error": "In our tests on three crystals of molecules or rare-gas atoms the refractive index was 6 to 9% too high, partly because their relaxed cells are denser than the measured ones."}, "notes": ["Local fields, which are strong in a molecule or a molecular ion, would lower the index most along its bonds, and can halve the birefringence, though they hardly changed a carbonate's.", "The onsets rest on HSE06's gap, which is too narrow in such crystals, and leave out excitons, which lower a real edge and so take back much of that error, or reverse it. In our two tests, that gap lay 0.3 and 0.4 eV above the measured edge of absorption.", "Coordinates of k are in the reciprocal axes of the conventional cell.", "The remaining notes are on the crystal's structure and ground state.", "In a crystal of molecules, the gap in r²SCAN+rVV10 was typically 35 to 45% narrower than by G₀W₀ in our tests."], "values": {"refractive_index_at_long_wavelengths": 1.72, "electronic_permittivity": 2.96, "refractive_index_at_589_nm": 1.76, "refractive_index_at_589_nm_by_polarisation": {"at 45° from b": 1.58, "at 25° from c": 1.82, "at 46° from b": 1.85}, "birefringence_at_long_wavelengths": 0.239, "birefringence_at_589_nm": 0.265, "abbe_number": 29, "onset_of_direct_absorption_at_1_per_μm_eV": 4.95, "onset_above_band_gap_eV": 0.16, "onset_of_direct_absorption_at_10_per_μm_eV": 5.18, "direct_absorption_at_589_nm_per_μm": 0, "efficiency_of_an_ideal_solar_cell_0.5_μm_thick_by_direct_absorption_percent": 0.0}, "structure": {"cell": {"a": 6.95, "b": 7.599, "c": 9.012, "alpha": 94.22, "beta": 97.38, "gamma": 99.59}, "sites": [["C", "2i", 0.0266, 0.3154, 0.4223], ["C", "2i", 0.0574, 0.6261, 0.3227], ["C", "2i", 0.0791, 0.5493, 0.6758], ["C", "2i", 0.085, 0.7453, 0.4525], ["C", "2i", 0.1584, 0.67, 0.2036], ["C", "2i", 0.2119, 0.9087, 0.4624], ["C", "2i", 0.2221, 0.0974, 0.8776], ["C", "2i", 0.2606, 0.5145, 0.6093], ["C", "2i", 0.2861, 0.8338, 0.214], ["C", "2i", 0.2786, 0.2006, 0.0296], ["C", "2i", 0.3127, 0.9528, 0.3426], ["H", "2i", 0.0369, 0.2026, 0.344], ["H", "2i", 0.0634, 0.0547, 0.8537], ["H", "2i", 0.1249, 0.6163, 0.7891], ["H", "2i", 0.1384, 0.5764, 0.1039], ["H", "2i", 0.2319, 1.0012, 0.563], ["H", "2i", 0.2734, 0.1835, 0.7934], ["H", "2i", 0.2969, -0.018, 0.8729], ["H", "2i", 0.3638, 0.8671, 0.1204], ["H", "2i", 0.3414, 0.3887, 0.4283], ["H", "2i", 0.4117, 0.0805, 0.3499], ["H", "2i", 0.4939, 0.6952, 0.8267], ["O", "2i", 0.1631, 0.2489, 0.1076], ["O", "2i", 0.4305, 0.593, 0.6627], ["O", "2i", 0.4734, 0.2355, 0.0712], ["N", "2i", 0.227, 0.3955, 0.4886]], "relaxed_in": "r²SCAN+rVV10", "starting_structure": "a measured one from the Crystallography Open Database"}, "ground_state": {"method": "r²SCAN+rVV10", "program": "dft", "energy_above_hull_meV_per_atom": 155, "magnetic_order": "none"}, "notes_on_the_results": {"notes": ["Every transition is moved up by 0.83 eV, which makes the least direct gap 4.95 eV, as in HSE06. The band gap in HSE06 is 4.79 eV, and without phonons nothing is absorbed between the two.", "The transition across r²SCAN+rVV10's least direct gap, at a point near k = (0.3, −0.46, 0.2), is weak: its Kane energy 2|p|²/m is 0.12 eV, as a mean over polarisations. The first transition at that point whose mean Kane energy is 1 eV or more lies 0.29 eV higher.", "Some polarisation reaches 1 per μm at 4.95 eV, and at 5.31 eV all of them do, a spread of 0.36 eV. The first polarisation lies at 36° from b and the last at 33° from a, 89° apart. In between, the strongest absorption falls back to 1.9 per μm, at 5.12 eV.", "Up to 12 eV, the mean ε₂, smoothed by 0.1 eV, has peaks of 4.3 at 5.6 eV, 4.0 at 6.0 eV, 1.6 at 7.9 eV and 2.1 at 9.9 eV.", "The remaining notes are on the crystal's structure and ground state.", "Its volume ends 9% smaller than in the measured structure from which it began. The calculation leaves out thermal and zero-point expansion."]}, "run_times": {"this_property": ["HSE06 single point with band energies (52 atoms, 12 k-points, bands at 7 k-points): 33 s on 16 vCPUs (Intel Xeon).", "r²SCAN+rVV10 single point with independent-particle optics (52 atoms, 40 k-points, 196 bands, k·p interpolation between the k-points): 44 s on 16 vCPUs (Intel Xeon).", "r²SCAN+rVV10 single point with independent-particle optics (52 atoms, 40 k-points, 1 k-point for the optics, 76 empty bands): 34 s on 16 vCPUs (Intel Xeon).", "Together these used 30 vCPU-minutes."]}}